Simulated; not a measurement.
{"step": "Hf(NH2)Cl3* → Hf(HCl)(NH)Cl2*", "face": "HfN(100)", "about": "Part of a network of reactions for the thermal atomic layer deposition of HfN on itself. The slab was cut from the crystal at rev-vdW-DF2's lattice (a = 4.529 Å), and is 6.9 Å thick, with its lowest 50% of atoms held and Hf and N outermost. In rev-vdW-DF2 it had the lowest surface energy of 6 endings with the film's own formula, of 6 low-index faces that aren't polar, each in its smallest cell. In rev-vdW-DF2's tests of this slab with Cl, CO and an adatom, a finer k-mesh than the energies' moved an energy of adsorption by up to 0.02 eV (1.1%), a wider cell (where the site was the same) by 0.01 eV (0.6%), and more held layers by 0.07 eV (3.0%), where the percentages are of those energies' mean size. Its low work function can bring the program's warning of density in the vacuum, but 7.5 Å more vacuum moved the energies of NH₃, NH₂ and Br by at most 0.001 eV (0.1% of their binding). Vibrations are taken on a rigid slab, so by the reduced mass the stretch of a bond to one of its N, other than H's, can be a quarter or more too low.", "method": "Plane-wave PAW DFT in our DFT code. rev-vdW-DF2 made the structures and vibrations, from starts that learned potentials proposed, and r²SCAN+rVV10, optB88-vdW and RPBE are single points on those structures. optB88-vdW is close kin to rev-vdW-DF2, so their agreement shows little, and RPBE has no dispersion, so it binds large fragments too weakly. A star marks what is adsorbed. Each fragment is alone in its cell on a clean face, where a film that grows is crowded and rough. Energies are electronic, with no zero-point energy unless they say so. The slab is Hf40N40, with its lowest 40 atoms held, in a cell of 1.03 nm² by 25 Å, with a dipole correction. Its k-mesh is 2×2 shifted for structures and 3×3 for energies, which are extrapolated from a Gaussian smearing of 0.2 eV. Each energy had a search for lower electronic states. rev-vdW-DF2's also tested for a magnet, and the other methods have spin only where it found one. Wavenumbers are with the slab held still, so by the reduced mass the stretch of a bond to one of its atoms is too low, by up to about half where that atom is much the lighter. Reactants and products are each at their lowest found, and apart, from runs that aren't among those timed here. Atoms count as bonded within 1.22 times the sum of their covalent radii plus 0.1 Å, and hollows of different stacking aren't told apart.", "search": "The learned potential PET-MAD began 18 scans and 40 guesses with the bonds half made, and refined the lowest, which it also tried at 24 other places. Another learned potential climbed from 32 copies of the lowest tops. DFT tried 2 of the lowest paths, and a lower one may exist. Moves between sites and conformers are taken to be faster than the step. One calculator jumped between all these structures, which is the likely cause of any warning on its trajectory's energy.", "known_errors": ["Against 15 barriers of small molecules on Ru, Rh, Ir and NiAl, derived from measurements (three are those of functionals that match molecular beams, one of them RPBE), the mean absolute error was 0.41 eV (46% of the mean size) in rev-vdW-DF2, 0.50 (55%) in r²SCAN+rVV10, 0.35 (39%) in optB88-vdW and 0.16 (18%) in RPBE. On average rev-vdW-DF2 put the 7 from the gas 0.56 eV (77%) too low, the 5 splittings on the surface 0.29 eV (31%) too low and the 3 recombinations 0.28 eV (22%) too high. In rev-vdW-DF2, 29 differences between them of over 0.2 eV (0.87 on average) were 58% off, and 86% had the right sign. So rev-vdW-DF2 missed our pass mark (0.2 eV and 25%, with differences under 50% off and 85% right in sign). RPBE met it. Trends between faces are barely tested. No measured case had a halogen, a precursor or a large ligand, or was on Mo or a silicide.", "In all 26 whole reactions that were checked against tabulated enthalpies (of metal halides, carbonyls and RuO₄), all four methods put the way from the gaseous precursor to the film too far uphill, by a mean 1.6 to 1.9 eV a molecule (47% to 57% of the mean size). Their spread doesn't show this error, and how it's shared among the steps is unknown.", "A random 162 steps were searched again on PET-MAD alone, about three times as hard and from another seed. In rev-vdW-DF2 its top was over 0.1 eV lower (about 14% of a typical barrier) in 24, and that much higher in 11. Only 10 of the lower ones were converged saddles that lead to the products, and those were at most 0.5 eV lower.", "As a test of the program alone, VASP made r²SCAN+rVV10 single points on the same structures for 1099 steps of smaller fragments without spin. Its barriers differed from our DFT code's by a mean 0.004 eV (0.6% of their mean size), and by at most 0.03."], "outcome": "The top is a saddle that was converged on DFT's forces, with a negative curvature along its mode. DFT relaxations from its two sides gave the structures before and after it. Those could stop at 0.05 eV/Å, so either may be a shelf and no true minimum.", "top_above_the_reactants_eV": {"rev-vdW-DF2": 3.02, "r²SCAN+rVV10": 3.2, "optB88-vdW": 3.04, "RPBE": 2.76, "range": "0.44 eV, 15% of their mean size (0.18 eV without RPBE)"}, "reaction_energy_eV": {"rev-vdW-DF2": 2.85, "r²SCAN+rVV10": 3.06, "optB88-vdW": 2.89, "RPBE": 2.84, "range": "0.22 eV, 8% of their mean size (0.21 eV without RPBE)", "signs": "agree"}, "rates": {"about": "By transition-state theory, at kT/h over the highest in free energy of the top and the two sides, with no tunnelling, diffusion or count of equivalent paths. Where two fragments meet, a constant is per site, and is to be multiplied by both coverages. The adsorbate's atoms vibrate harmonically on a rigid slab, with imaginary modes and those under 50 cm⁻¹ raised to that, which understates the entropy of what is loosely bound.", "°C": [200, 300, 400], "forward": {"rev-vdW-DF2_zero_point_change_to_the_top_eV": -0.18, "rev-vdW-DF2_prefactor_over_the_top_at_300_°C_per_s": "1.7e+14", "log10_rate_constant_per_s": {"rev-vdW-DF2": [-16.2, -10.8, -7.0], "r²SCAN+rVV10": [-18.1, -12.4, -8.3], "optB88-vdW": [-16.4, -10.9, -7.1], "RPBE": [-14.6, -9.5, -5.9], "range": [3.5, 2.9, 2.4], "range_without_RPBE": [1.9, 1.6, 1.3]}}, "backward": {"rev-vdW-DF2_zero_point_change_to_the_top_eV": -0.01, "rev-vdW-DF2_prefactor_over_the_top_at_300_°C_per_s": "2.1e+13", "log10_rate_constant_per_s": {"rev-vdW-DF2": [11.4, 11.8, 12.1], "r²SCAN+rVV10": [11.8, 12.1, 12.4], "optB88-vdW": [11.7, 12.0, 12.3], "RPBE": [13.0, 13.1, 13.1], "range": [1.6, 1.3, 1.0], "range_without_RPBE": [0.4, 0.3, 0.3]}}}, "in_rev-vdW-DF2": {"apart": {"Hf(NH2)Cl3*": "Hf to 4 Hf and 1 N; Cl to 1 Hf (×3); N to 1 Hf", "Hf(HCl)(NH)Cl2*": "Hf to 4 Hf and 1 N; Cl to 1 Hf (×3); N to 1 Hf"}, "along_the_path": {"before": {"eV_against_the_top_on_the_structures_mesh": -3.04, "parting_N5–H7_Å": 1.02, "forming_Cl3–H7_Å": 5.16, "bonded": "Hf to 4 Hf and 1 N; Cl to 1 Hf (×3); N to 1 Hf"}, "top": {"eV_against_the_top_on_the_structures_mesh": 0.0, "parting_N5–H7_Å": 2.61, "forming_Cl3–H7_Å": 1.31, "bonded": "Hf to 4 Hf and 1 N; Cl to 1 Hf (×2); N to 1 Hf"}, "after": {"eV_against_the_top_on_the_structures_mesh": -0.11, "parting_N5–H7_Å": 4.03, "forming_Cl3–H7_Å": 1.31, "bonded": "Hf to 4 Hf and 1 N; Cl to 1 Hf (×2); N to 1 Hf"}}, "at_the_top": {"bonds_to_the_slab_Å": {"Hf1–N(s)": [2.15], "Hf1–Hf(s)": [3.09, 3.23, 3.24, 3.31], "Cl2–Hf(s)": [2.66], "Cl4–Hf(s)": [2.64], "N5–Hf(s)": [2.12]}, "own_bonds_Å": {"Hf1–Cl2": 2.49, "Hf1–Cl3": 2.9, "Hf1–Cl4": 2.52, "Hf1–N5": 1.99, "N5–H6": 1.02, "Cl3–H7": 1.31}, "bader_charge_e": -0.68, "bader_charges_e": {"Hf1": 1.85, "Cl2": -0.73, "Cl3": -0.31, "Cl4": -0.73, "N5": -1.42, "H6": 0.34, "H7": 0.32}, "work_function_eV": {"clean": 2.87, "with_it": 2.94}, "d_band_centre_of_the_bonded_atoms_when_clean_eV": 1.44, "largest_move_of_a_slab_atom_Å": 0.22, "wavenumbers_cm-1": "203i 52 53 71 76 84 98 115 154 175 189 215 263 272 293 350 458 586 605 2672 3392", "structure_Å": "Hf1 0.00 0.00 2.20; Cl2 -0.82 -2.32 2.61; Cl3 -0.27 0.27 5.08; Cl4 1.36 2.08 2.59; N5 -1.78 0.89 2.18; H6 -2.55 0.79 2.84; H7 -0.84 1.33 4.57; Hf(s) -1.99 1.02 0.07; Hf(s) -0.95 -2.11 -0.04; Hf(s) 2.16 -1.06 -0.06; Hf(s) 1.13 2.04 -0.04; N(s) 0.06 -0.02 0.06"}}, "notes": ["In RPBE the top lies below the reactants or the products, so the barrier is only the rise to the higher of those."], "run_times": ["a search for a fragment's poses with the learned potential PET-MAD (87 atoms): 464 s on 16 vCPUs (Intel Xeon).", "a search for a step's saddles with the learned potential PET-MAD (87 atoms): 1,058 s on 16 vCPUs (AMD EPYC).", "rev-vdW-DF2 search for a saddle and its ends in our DFT code, with the learned potential PET-MAD choosing the steps (87 atoms): 6,236 s on 16 vCPUs (Intel Xeon).", "rev-vdW-DF2 relaxation of a slab in our DFT code (80 atoms): 41 s on 16 vCPUs (AMD EPYC).", "rev-vdW-DF2 single point on a slab in our DFT code, with a search for lower electronic states, 3 runs (80 to 87 atoms): 50 to 3,933 s each on 16 vCPUs (AMD EPYC, Intel Xeon).", "r²SCAN+rVV10 single point on a slab in our DFT code, with a search for lower electronic states, 2 runs (80 to 87 atoms): 185 to 682 s each on 16 vCPUs (AMD EPYC, Intel Xeon).", "optB88-vdW single point on a slab in our DFT code, with a search for lower electronic states, 2 runs (80 to 87 atoms): 68 to 190 s each on 16 vCPUs (AMD EPYC, Intel Xeon).", "RPBE single point on a slab in our DFT code, with a search for lower electronic states, 2 runs (80 to 87 atoms): 60 to 216 s each on 16 vCPUs (AMD EPYC, Intel Xeon).", "searches for saddles and their ends with a learned potential, and not DFT (87 atoms): 45 s on one shared H100.", "rev-vdW-DF2 force constants of an adsorbate by finite differences in our DFT code, 2 runs (87 atoms): 1,122 to 1,356 s each on 16 vCPUs (Intel Xeon)."]}